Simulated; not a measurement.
{"formula": "RbAgTe", "space_group": "Pmma", "property": "refractive index and optical absorption", "method": {"name": "r²SCAN+rVV10 by independent particles, moved to HSE06's gap, without excitons, local fields, phonons or spin–orbit coupling", "program": "dft", "known_error": "In our tests on 54 crystals with direct gaps over 1.2 eV, it missed the refractive index measured below the gap by 3% on average, while Abbe numbers were about a quarter too high, and absorption near the edge was often only half the measured."}, "notes": ["If p, d or f levels of Te form a band edge, spin–orbit coupling mixes them, which can brighten a weak or forbidden transition, though not one that parity forbids, and can shrink the spread between polarisations.", "The onsets share the error of HSE06's gap. In our tests on 80 compounds of Cu or Ag, HSE06 missed the measured gap by 0.35 eV on average, and was usually too narrow.", "The remaining notes are on the crystal's structure and ground state.", "r²SCAN+rVV10 puts Cu's and Ag's filled d levels too high, so such a compound's gap is typically 0.6 to 1.1 eV too narrow, and can close."], "caution": "Some of these results are doubtful; see the notes after them.", "structure": {"cell": {"a": 5.733, "b": 4.947, "c": 7.642}, "sites": [["Rb", "2e", 0.25, 0, 0.3156], ["Ag", "2b", 0, 0.5, 0], ["Te", "2f", 0.25, 0.5, 0.708]], "relaxed_in": "r²SCAN+rVV10", "starting_structure": "a calculated one, made by putting other elements into a structure from the Materials Project or the Crystallography Open Database and relaxing it with the learned potential PET-OMat"}, "values": {"refractive_index_at_long_wavelengths": 2.34, "electronic_permittivity": 5.49, "refractive_index_at_589_nm": 2.62, "refractive_index_at_589_nm_by_polarisation": {"along a": 2.89, "along b": 2.11, "along c": 2.79}, "birefringence_at_long_wavelengths": 0.492, "birefringence_at_589_nm": 0.771, "abbe_number": null, "onset_of_direct_absorption_at_1_per_μm_eV": 2.58, "onset_above_band_gap_eV": 0.65, "onset_of_direct_absorption_at_10_per_μm_eV": 2.76, "direct_absorption_at_589_nm_per_μm": 0.017, "efficiency_of_an_ideal_solar_cell_0.5_μm_thick_by_direct_absorption_percent": 8.4}, "ground_state": {"method": "r²SCAN+rVV10", "program": "dft", "energy_above_hull_meV_per_atom": 66, "magnetic_order": "none"}, "notes_on_the_results": {"notes": ["Every transition is moved up by 0.38 eV, which makes the least direct gap 1.93 eV, as in HSE06. That is also its band gap.", "The transition across r²SCAN+rVV10's least direct gap, at Γ, is weak: its Kane energy 2|p|²/m is 0.01 eV, as a mean over polarisations (0.00 along a, 0.04 along b and 0.00 along c). The first transition at that point whose mean Kane energy is 1 eV or more lies 0.81 eV higher.", "Direct absorption that is under 1 per μm, but can still matter in a thick piece, begins at the least direct gap of 1.93 eV.", "Some polarisation reaches 1 per μm at 2.57 eV, and at 3.19 eV all of them do, a spread of 0.62 eV. By axis, it is first reached at 2.57 eV along a, 2.96 eV along b and 3.19 eV along c.", "Up to 9 eV, the mean ε₂, smoothed by 0.1 eV, has peaks of 11 at 3.7 eV and 6.6 at 5.2 eV.", "Light of 589 nm lies above the direct gap, so the index there is the real part of a complex one, which we haven't tested and which can change fast with the wavelength. The mean index rises by 0.4102 from 656 to 486 nm, for an Abbe number of 4.0, which doesn't count, since the crystal absorbs at or near those wavelengths.", "Sunlight (AM1.5G) offers 16.2 mA/cm² above the band gap of 1.93 eV, of which a film 500 nm thick on a mirror, with no reflection at its front, absorbs 5.7. With only the radiative loss of a perfect absorber with that gap, a film's efficiency would be 8.4%.", "Spin–orbit coupling, which is left out, narrows the least direct gap by 0.05 eV, and may move the onsets by as much.", "The remaining notes are on the crystal's structure and ground state.", "The crystal lies 66 meV per atom above another structure of this formula, one from OQMD in space group P6_3/mmc."]}, "run_times": {"this_property": ["HSE06 single point with band energies (6 atoms, 54 k-points, bands at 2 k-points): 20 s on 16 vCPUs (Intel Xeon).", "r²SCAN+rVV10 single point with independent-particle optics (6 atoms, 72 k-points, 36-point k-mesh for the optics, 82 bands, k·p interpolation between the k-points): 70 s on 4 vCPUs (Intel Xeon).", "r²SCAN+rVV10 single point with independent-particle optics (6 atoms, 72 k-points, 1 k-point for the optics, 13 empty bands): 30 s on 4 vCPUs (Intel Xeon).", "Together these used 12 vCPU-minutes."]}}